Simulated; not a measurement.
{"material": "amorphous SiO₂/largely crystalline HfO₂ with an oxide layer of 50% Sc and 50% Tc", "family": "dipole layers between amorphous silica and largely crystalline hafnia", "design": {"dopant": "Sc", "codopant": "Tc", "share": 50}, "added_cations_1e14_per_cm2": {"Sc": 3.63, "Tc": 3.63}, "method": "Learned potentials made this structure. NEP89 quenched the two films, and PET-MAD relaxed them, and then, with every mass set to 25 u, melted the middle of the stack at 5000 K, held it at 3200 K for 4.5 ps, cooled it to 1400 K in 9 ps and then to 100 K, and relaxed it. r²SCAN at 500 eV (PAW, Γ point, dipole correction) then relaxed it for up to 12 steps, towards 0.12 eV/Å. Atoms tagged 0 stayed where the potentials put them, and those tagged 2 moved as one body. The undoped stacks' and crystalline oxides' values were calculated beforehand in the DFT code, with the same PAW files. A threshold shift is the vacuum step of a blank, which is the same stack with a layer of HfO₂, less this stack's. In trials with Tc alone, no chain of bonds joined the silica to the hafnia in 8 of 11 cells. The shift of such a cell is that of two separate faces with the oxide between them, and not of a bonded gate stack.", "check_against_measurements": "This method missed its check: for six elements, differences between mean shifts were 0.32 V off, where 0.25 was allowed and predicting no change gives 0.44. That supports a large change's direction, and not its size. The other quantities are unchecked. Measured with Sc alone, in other stacks: −0.05 V for a whole film of its oxide, with fixed charge taken out (Adachi et al., ECS Transactions 11(4), 157, 2007). No measured shift was compared for Tc.", "limits": "There is no silicon channel, gate metal or fixed charge, and the layer was put at the interface by hand. The potentials have no explicit long-range electrostatics. PET-MAD's energies favour large dipoles more than r²SCAN's do, so it probably exaggerates differences between layers. The slab's free faces can set its gap. The melt's height is fixed by an assumed volume for each oxide, which the added thickness mostly repeats.", "note": "This is one small glass. Its step scatters from glass to glass by 0.6 to 1.2 V, depending on the layer, so only the mean of many is a prediction. A state's shares are as the DFT code divides it among the atoms, and another division would give other shares.", "zero_of_the_shifts": "The blank only adds HfO₂ to HfO₂, which should shift nothing, yet its vacuum step lies 0.26 ± 0.05 V from that of the stack with no layer, for an unknown cause. So the zero of these shifts is unsure by about that much, and those from the blank were mostly more negative than the measured ones. This layer's mean shift is negative from the blank and positive from the stack with no layer, so the calculation doesn't show which way it moves a threshold.", "threshold_shift_of_all_cells_V": {"mean": -0.241, "standard_error": 0.084, "cells": 105, "mean_from_the_stack_with_no_layer": 0.039}, "r2SCAN": {"vacuum_step_hafnia_less_silica_eV": 0.426, "slab_gap_eV": 0.231, "highest_filled_state_shares": {"O": 0.95, "Si": 0.0, "Hf": 0.04, "Sc": 0.0, "Tc": 0.0}, "lowest_empty_state_shares": {"O": 0.46, "Si": 0.01, "Hf": 0.01, "Sc": 0.01, "Tc": 0.52}, "threshold_shift_V": -1.392, "largest_force_left_eV_per_angstrom": 0.068, "dopants": {"Sc": {"effective_coordination_number": 4.22, "oxygen_bond_angstrom": 2.016, "share_of_its_oxygens_on_Si": 0.56, "share_of_its_oxygens_on_Hf": 0.33}, "Tc": {"effective_coordination_number": 4.32, "oxygen_bond_angstrom": 1.764, "share_of_its_oxygens_on_Si": 0.16, "share_of_its_oxygens_on_Hf": 0.58}}, "Si_O_Si_bridges": 41, "oxygens_on_one_Si": 14, "O_O_bonds": 0}, "HSE06_on_that_structure": {"vacuum_step_hafnia_less_silica_eV": 0.498, "slab_gap_eV": 1.074}, "structure_from_the_learned_potentials": {"cell_angstrom": [10.5, 10.5, 30.0], "elements": "O Si Si Si O O O Si O O O O O O O Si O O Si Si O O Si O O Si O O Si O Si O Si O Si O O O Si O O O O O Si Si O O O Si O O O O Si O O Si O O O O O Si O Si O Si Si Si O O O O Hf O O O Hf Hf O Hf O Hf Hf O O Hf O O O O Hf O O O O Hf Hf O O O Hf O O Hf O O O O Hf O Hf Hf O O Hf Hf Hf O O O O O O O O O Hf O O Hf Hf Hf Hf O O O O Hf O O O O O O Sc O O O O O Tc Sc O O O Tc O O Sc Tc O O O O O O O Sc O Tc", "tags": "0001010110010101001110110111000101111000000100001001010101111010110001011212121111122222121211121222222211212221121212112122121111212212112221111111111111111111111111111111", "positions_angstrom": [[7.743, 0.365, 5.487], [9.655, 6.299, 8.105], [7.18, 1.645, 6.362], [7.838, 7.006, 10.651], [1.966, 5.513, 5.689], [2.72, 4.032, 9.592], [10.245, 7.582, 7.32], [2.264, 8.93, 10.164], [1.386, 10.254, 10.811], [6.762, 8.245, 5.292], [7.498, 1.3, 7.94], [10.488, 2.069, 10.701], [8.402, 5.485, 7.455], [6.901, 10.069, 12.92], [0.429, 5.288, 8.027], [9.335, 1.847, 11.807], [3.124, 0.401, 6.713], [3.268, 7.054, 7.451], [8.992, 2.478, 14.606], [3.232, 3.401, 11.01], [6.402, 7.817, 10.439], [9.973, 4.476, 5.735], [4.846, 7.433, 10.761], [4.712, 6.709, 12.211], [5.882, 6.712, 7.28], [0.534, 7.104, 14.534], [8.518, 8.302, 11.541], [7.239, 10.24, 10.096], [1.796, 0.036, 7.583], [5.55, 1.588, 6.162], [4.544, 6.226, 8.038], [1.273, 7.806, 10.703], [3.195, 3.532, 8.13], [8.977, 6.849, 9.493], [2.098, 4.714, 13.687], [2.412, 0.617, 13.816], [1.393, 7.053, 15.927], [1.057, 1.199, 8.478], [6.973, 10.341, 8.489], [4.412, 6.795, 5.153], [4.245, 4.676, 7.655], [9.366, 8.758, 5.301], [4.045, 2.17, 8.238], [4.526, 6.342, 9.631], [7.913, 9.271, 5.881], [8.308, 4.665, 6.058], [7.144, 5.593, 5.254], [2.264, 9.379, 8.628], [9.9, 2.186, 13.292], [2.872, 6.86, 5.873], [5.365, 10.351, 8.131], [3.811, 8.688, 10.647], [7.734, 9.245, 7.53], [6.778, 7.288, 13.821], [6.051, 6.814, 5.668], [2.64, 1.879, 10.79], [7.751, 3.126, 6.032], [7.778, 9.824, 11.574], [9.19, 0.156, 11.794], [8.388, 9.914, 15.25], [3.283, 9.605, 15.938], [1.903, 3.441, 7.117], [7.497, 5.609, 11.301], [0.908, 4.65, 6.594], [2.45, 4.121, 12.229], [7.152, 0.105, 14.502], [0.64, 10.018, 6.612], [0.274, 8.526, 6.121], [4.538, 0.976, 7.28], [1.287, 1.297, 10.144], [1.712, 7.989, 5.483], [7.937, 2.541, 11.536], [5.864, 0.102, 15.482], [2.158, 5.686, 23.026], [10.25, 2.033, 20.194], [10.131, 2.19, 22.819], [3.952, 7.828, 20.539], [2.159, 9.186, 23.029], [2.209, 4.036, 19.326], [0.891, 3.343, 16.54], [0.599, 2.917, 18.559], [10.223, 5.795, 20.703], [10.16, 4.962, 16.694], [3.624, 9.185, 24.426], [6.289, 0.442, 23.324], [7.404, 2.193, 23.027], [4.876, 5.691, 22.842], [6.289, 7.44, 23.325], [0.978, 5.904, 13.53], [4.919, 0.439, 24.799], [7.544, 1.712, 14.402], [7.735, 3.942, 24.843], [0.215, 9.296, 20.282], [7.43, 3.984, 17.495], [8.429, 5.425, 20.172], [7.401, 9.192, 23.029], [6.045, 8.738, 18.8], [3.624, 2.184, 24.426], [8.881, 2.19, 24.407], [10.173, 7.44, 24.774], [7.733, 0.443, 24.842], [10.13, 5.689, 22.819], [3.623, 5.685, 24.424], [4.876, 9.19, 22.843], [0.672, 7.483, 21.181], [9.439, 10.452, 16.943], [2.476, 7.434, 24.843], [6.379, 7.333, 21.279], [2.476, 3.935, 24.842], [4.92, 7.436, 24.8], [1.044, 0.435, 23.307], [2.315, 1.71, 16.46], [3.647, 9.008, 19.077], [1.044, 3.935, 23.304], [2.904, 5.516, 20.294], [2.476, 0.435, 24.847], [4.734, 6.052, 20.769], [8.881, 5.689, 24.407], [6.714, 4.108, 15.729], [0.67, 3.986, 20.905], [10.175, 3.937, 24.775], [9.991, 0.446, 18.842], [10.172, 0.44, 24.775], [4.92, 3.939, 24.8], [2.419, 4.53, 17.337], [4.877, 2.192, 22.843], [6.454, 0.448, 21.218], [5.88, 3.865, 21.089], [4.93, 1.798, 20.683], [0.596, 10.156, 15.771], [2.159, 2.184, 23.029], [6.914, 9.088, 20.538], [1.044, 7.436, 23.305], [8.88, 9.19, 24.407], [7.197, 4.025, 19.497], [7.403, 5.69, 23.028], [7.481, 0.578, 17.491], [5.732, 5.601, 19.062], [7.734, 7.44, 24.841], [6.289, 3.941, 23.325], [10.129, 9.19, 22.819], [8.459, 3.989, 14.753], [0.726, 0.508, 21.172], [8.098, 6.538, 17.499], [3.313, 2.678, 19.976], [4.061, 0.133, 20.148], [6.579, 3.949, 11.865], [4.824, 3.438, 11.203], [3.988, 7.427, 17.629], [0.556, 8.436, 13.639], [5.741, 5.882, 15.932], [1.427, 3.632, 14.676], [5.838, 1.137, 17.218], [5.916, 7.041, 17.759], [5.434, 2.566, 16.23], [1.697, 9.102, 19.009], [8.435, 2.592, 20.117], [2.194, 0.278, 15.449], [5.872, 2.131, 18.812], [9.777, 1.983, 15.973], [3.123, 6.202, 16.343], [9.747, 6.682, 17.112], [8.778, 8.827, 20.137], [4.516, 0.212, 17.7], [0.122, 6.379, 18.68], [4.32, 7.59, 14.779], [9.79, 8.494, 17.374], [9.538, 6.952, 15.231], [3.408, 5.313, 14.455], [0.095, 8.865, 11.868], [5.916, 4.689, 13.717], [5.322, 6.475, 13.972]]}, "structure_after_r2SCAN": {"cell_angstrom": [10.5, 10.5, 30.0], "elements": "O Si Si Si O O O Si O O O O O O O Si O O Si Si O O Si O O Si O O Si O Si O Si O Si O O O Si O O O O O Si Si O O O Si O O O O Si O O Si O O O O O Si O Si O Si Si Si O O O O Hf O O O Hf Hf O Hf O Hf Hf O O Hf O O O O Hf O O O O Hf Hf O O O Hf O O Hf O O O O Hf O Hf Hf O O Hf Hf Hf O O O O O O O O O Hf O O Hf Hf Hf Hf O O O O Hf O O O O O O Sc O O O O O Tc Sc O O O Tc O O Sc Tc O O O O O O O Sc O Tc", "tags": "0001010110010101001110110111000101111000000100001001010101111010110001011212121111122222121211121222222211212221121212112122121111212212112221111111111111111111111111111111", "positions_angstrom": [[7.743, 0.365, 5.487], [9.655, 6.299, 8.105], [7.18, 1.645, 6.362], [7.84, 6.962, 10.65], [1.966, 5.513, 5.689], [2.707, 4.019, 9.581], [10.245, 7.582, 7.32], [2.272, 8.91, 10.155], [1.394, 10.222, 10.804], [6.762, 8.245, 5.292], [7.498, 1.3, 7.94], [10.523, 2.041, 10.688], [8.402, 5.485, 7.455], [6.862, 10.007, 12.825], [0.429, 5.288, 8.027], [9.344, 1.771, 11.751], [3.124, 0.401, 6.713], [3.268, 7.054, 7.451], [8.961, 2.375, 14.528], [3.268, 3.343, 10.958], [6.394, 7.77, 10.487], [9.973, 4.476, 5.735], [4.828, 7.394, 10.774], [4.647, 6.645, 12.198], [5.882, 6.712, 7.28], [0.526, 6.992, 14.429], [8.526, 8.245, 11.531], [7.245, 10.178, 10.066], [1.796, 0.036, 7.583], [5.55, 1.588, 6.162], [4.544, 6.226, 8.038], [1.271, 7.775, 10.642], [3.195, 3.532, 8.13], [8.974, 6.85, 9.481], [2.09, 4.632, 13.609], [2.289, 0.555, 13.6], [1.367, 6.937, 15.826], [1.057, 1.199, 8.478], [6.973, 10.341, 8.489], [4.412, 6.795, 5.153], [4.245, 4.676, 7.655], [9.366, 8.758, 5.301], [4.045, 2.17, 8.238], [4.527, 6.325, 9.623], [7.913, 9.271, 5.881], [8.308, 4.665, 6.058], [7.144, 5.593, 5.254], [2.264, 9.379, 8.628], [9.886, 2.06, 13.242], [2.872, 6.86, 5.873], [5.365, 10.351, 8.131], [3.812, 8.661, 10.646], [7.734, 9.245, 7.53], [6.749, 7.179, 13.709], [6.051, 6.814, 5.668], [2.697, 1.818, 10.722], [7.751, 3.126, 6.032], [7.782, 9.758, 11.533], [9.197, 0.086, 11.719], [8.378, 9.79, 15.1], [3.22, 9.492, 15.649], [1.903, 3.441, 7.117], [7.534, 5.55, 11.274], [0.908, 4.65, 6.594], [2.487, 4.027, 12.176], [7.126, -0.006, 14.41], [0.64, 10.018, 6.612], [0.274, 8.526, 6.121], [4.538, 0.976, 7.28], [1.312, 1.261, 10.137], [1.712, 7.989, 5.483], [7.949, 2.454, 11.451], [5.813, -0.052, 15.334], [2.195, 5.488, 22.855], [10.258, 1.866, 20.084], [10.168, 1.993, 22.648], [3.954, 7.646, 20.388], [2.196, 8.989, 22.858], [2.248, 3.833, 19.201], [0.867, 3.248, 16.443], [0.624, 2.737, 18.42], [10.278, 5.603, 20.561], [10.151, 4.843, 16.538], [3.661, 8.987, 24.255], [6.326, 0.244, 23.153], [7.441, 1.996, 22.856], [4.913, 5.494, 22.671], [6.326, 7.242, 23.154], [0.977, 5.816, 13.4], [4.956, 0.241, 24.628], [7.503, 1.615, 14.342], [7.772, 3.744, 24.672], [0.222, 9.106, 20.157], [7.389, 3.78, 17.321], [8.488, 5.282, 19.978], [7.438, 8.994, 22.858], [6.076, 8.595, 18.654], [3.661, 1.987, 24.255], [8.918, 1.993, 24.236], [10.21, 7.243, 24.603], [7.77, 0.245, 24.671], [10.167, 5.492, 22.648], [3.66, 5.488, 24.253], [4.913, 8.993, 22.672], [0.699, 7.29, 21.006], [9.4, 10.343, 16.847], [2.513, 7.237, 24.672], [6.398, 7.124, 21.102], [2.513, 3.738, 24.671], [4.957, 7.239, 24.629], [1.081, 0.238, 23.136], [2.31, 1.581, 16.264], [3.644, 8.847, 18.955], [1.081, 3.738, 23.134], [2.9, 5.344, 20.135], [2.513, 0.237, 24.676], [4.738, 5.876, 20.618], [8.918, 5.492, 24.236], [6.663, 3.908, 15.574], [0.712, 3.78, 20.753], [10.212, 3.739, 24.604], [9.984, 0.298, 18.7], [10.209, 0.242, 24.604], [4.957, 3.741, 24.63], [2.415, 4.388, 17.215], [4.914, 1.994, 22.672], [6.493, 0.274, 21.041], [5.93, 3.674, 20.912], [4.982, 1.63, 20.569], [0.537, 10.083, 15.609], [2.196, 1.986, 22.858], [6.93, 8.898, 20.41], [1.081, 7.239, 23.134], [8.917, 8.992, 24.236], [7.245, 3.906, 19.347], [7.44, 5.493, 22.857], [7.438, 0.42, 17.314], [5.73, 5.427, 18.904], [7.771, 7.242, 24.67], [6.326, 3.743, 23.154], [10.166, 8.992, 22.648], [8.418, 3.884, 14.601], [0.755, 0.326, 21.003], [8.086, 6.399, 17.363], [3.382, 2.507, 19.828], [4.097, -0.016, 19.963], [6.611, 3.879, 11.797], [4.861, 3.394, 11.1], [4.014, 7.318, 17.486], [0.606, 8.35, 13.565], [5.709, 5.697, 15.824], [1.416, 3.54, 14.57], [5.78, 0.982, 17.076], [5.956, 6.906, 17.643], [5.349, 2.402, 16.081], [1.69, 8.923, 18.858], [8.444, 2.434, 19.929], [2.124, 0.181, 15.234], [5.834, 1.927, 18.637], [9.733, 1.889, 15.894], [3.099, 6.091, 16.272], [9.737, 6.573, 16.982], [8.786, 8.662, 19.966], [4.465, 0.025, 17.517], [0.111, 6.258, 18.519], [4.363, 7.488, 14.802], [9.773, 8.372, 17.202], [9.527, 6.824, 15.077], [3.392, 5.26, 14.361], [0.094, 8.816, 11.827], [5.882, 4.574, 13.608], [5.31, 6.367, 13.944]]}, "run_times": ["melt and quench of 2 cells with the learned potential PET-MAD, 64 runs (172 atoms): 2,296 to 7,483 s each on 4 vCPUs (AMD EPYC, Intel Xeon).", "r²SCAN relaxation, 128 runs (172 atoms): 174 to 1,281 s each on 16 vCPUs (AMD EPYC, Intel Xeon).", "HSE06 single point, 4 runs (172 atoms): 741 to 2,002 s each on 16 vCPUs (AMD EPYC, Intel Xeon)."]}